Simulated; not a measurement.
{"formula": "TiCr2AlC2", "space_group": "P6_3/mmc", "property": "core-level shift in X-ray photoemission", "of": {"line": "Cr 2p", "reference": "chromium, in space group 229"}, "method": {"name": "r²SCAN without spin–orbit coupling, with a core electron lifted to the Fermi level on one atom in a supercell of 96 atoms, and the valence electrons relaxed (ΔSCF). Our own script subtracts the reference crystal's result", "program": "VASP 6.6.1", "known_error": "Our only tests on magnets were ten lines of Fe, Co, Ni, NiO, Co₃Sn₂S₂, CuBi₂O₄ and VN (to which r²SCAN gives moments), of which divalent Cu's lay 1.5 eV below the measured one, and the others from 0.7 below to 0.4 above, while in ionic oxides without moments most lines were about 1 eV too high."}, "notes": ["A positive shift is a higher binding energy than the reference's. The initial-state part is from the level's depth in the ground state, and the screening part is positive where the hole is screened less well than in the reference. Satellites, vibrations and surfaces are left out.", "The level's depth is from the crystal's own cell, and the screening part from two runs of the supercell with the same settings, with the hole and without. There the hole's atom is a species of its own, and the others may have softer PAW files.", "The reference was calculated at its measured structure.", "The remaining notes are on the crystal's structure and ground state.", "r²SCAN can give a metal moments that are too large, or that the real one lacks, and can choose the wrong order."], "caution": "The crystal's structure or ground state is in some doubt; see the notes after the results.", "structure": {"cell": {"a": 2.937, "c": 17.887}, "sites": [["Ti", "2a", 0, 0, 0], ["Cr", "4f", "1/3", "2/3", 0.1316], ["Al", "2b", 0, 0, 0.25], ["C", "4f", "1/3", "2/3", 0.5737]], "relaxed_in": "r²SCAN", "starting_structure": "a calculated one from the Materials Cloud three-dimensional crystals database, as copied in the data set Massive Atomic Diversity"}, "values": {"binding_energy_from_the_fermi_level_eV": 573.72, "binding_energy_shift_eV": -0.54, "initial_state_part_eV": -0.52, "screening_part_eV": -0.02, "counted_from": "the Fermi level", "reference_counted_from": "the Fermi level"}, "ground_state": {"method": "r²SCAN", "program": "our DFT code", "energy_above_hull_meV_per_atom": 0, "magnetic_order": "antiferromagnetic"}, "notes_on_the_results": {"notes": ["The spins were started in the crystal's antiferromagnetic order. The reference, chromium, is calculated with no moments allowed, so any shift includes what the moments themselves do. The calculated moment on Cr, if it is real, would split the line into a multiplet. That is left out, since the level is averaged over both spins, so a spectrum's tallest peak may lie elsewhere. The hole changes its atom's valence moment from 1.6 to 2.3 μB. A real line then has satellites, and this is the energy of its best screened part.", "The remaining notes are on the crystal's structure and ground state.", "A non-collinear magnetic order, of which none was calculated, is likely to be lower.", "In its magnetic order, a distortion shifts atoms by up to 0.01 Å, which is averaged out in the structure that is given."]}, "run_times": {"this_property": ["VASP, r²SCAN ground state with its core levels, 2 runs: 15 s (1 atom, 26×26×26 k-mesh) and 2.6 h (48 atoms, 168 k-points, spin-polarised) on 16 vCPUs.", "VASP, r²SCAN ΔSCF core-level binding energy from a ground state and a core-hole run, 2 runs: 8.5 min (32 atoms, 4×4×4 k-mesh) and 96 min (96 atoms, 32 k-points, spin-polarised) on 16 vCPUs (AMD EPYC).", "Together these used 70 vCPU-hours.", "Its runs, timed or not, include those on its reference."]}}